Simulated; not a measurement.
{"formula": "Ba2Pd4AuGa3", "space_group": "P-4m2", "property": "Mössbauer parameters", "of": {"nucleus": "197Au"}, "method": {"name": "r²SCAN", "program": "dft", "known_error": "Those of linear gold(I) were 11 to 38% too small, and those of square-planar gold(III) up to 1.9 mm/s off, most of all where the measured one is near zero."}, "notes": ["Spin–orbit coupling is left out, which can move the gradients at and beside Au. In our tests it moved some heavy elements' by next to nothing, and Bi's in Bi₂Se₃ by over half.", "The line was fitted to shifts from −1.47 to +2.45 mm/s, so one outside that range may be further off."], "values": {"sites": {"Au": {"isomer_shift_mm_per_s": null, "quadrupole_splitting_mm_per_s": 0.84, "Vzz_1e21_V_per_m2": 7.95, "asymmetry": 0, "Vzz_axis": "along c"}}}, "structure": {"cell": {"a": 4.542, "c": 10.446}, "sites": [["Ba", "2g", 0, 0.5, 0.2501], ["Pd", "1a", 0, 0, 0], ["Pd", "1b", 0.5, 0.5, 0], ["Pd", "2g", 0, 0.5, 0.6432], ["Au", "1c", 0.5, 0.5, 0.5], ["Ga", "1d", 0, 0, 0.5], ["Ga", "2g", 0, 0.5, 0.8887]], "relaxed_in": "r²SCAN", "starting_structure": "a calculated one from the Alexandria database"}, "ground_state": {"method": "r²SCAN", "program": "dft", "energy_above_hull_meV_per_atom": 112, "magnetic_order": "none"}, "notes_on_the_results": {"notes": ["The parameters are for atoms at rest. Velocities are for the γ ray of 77.3 keV. The splitting has the sign of eQVzz, for the ground level's tabulated quadrupole moment Q of +547 mb (Stone, IAEA, INDC(NDS)-0833, 2021).", "At Au the isomer shift comes out as +3.82 mm/s.", "By Löwdin's projections in the DFT code, Au's d orbitals hold 9.70 electrons, and dxy + dx²−y² − (dxz + dyz)/2 − dz² is −0.02, with z along the axis of Vzz. These counts move charge from anions to cations, so they compare only between sites with like neighbours, and to about 0.03 electron. A positive imbalance makes Vzz more positive, but uneven p orbitals, which aren't counted, often outweigh it.", "The isomer shift is against a source in Pt, from the density at the nucleus by a straight line that is fitted to the measured shifts of 12 sites. It misses those by nearly a fifth of their range, so the shift isn't given as a value."]}, "run_times": {"this_property": ["r²SCAN single point with electric field gradients (10 atoms, 1,960 k-points): 98 s on 4 vCPUs (Intel Xeon).", "r²SCAN single point with electric field gradients on a coarser k-mesh as a check (10 atoms, 864 k-points): 76 s on 4 vCPUs (Intel Xeon).", "r²SCAN single point (10 atoms, 432 k-points): 57 s on 4 vCPUs (Intel Xeon).", "Together these used 15 vCPU-minutes."]}}